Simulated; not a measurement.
{"formula": "GdAl3(BO3)4", "space_group": "R32", "property": "magnetic ground state among collinear orders", "method": {"name": "r²SCAN", "program": "dft", "known_error": "On compounds whose moments are Gd's in our tests, it told rightly whether a magnet has a net moment or is an antiferromagnet in 74 of 88, and gave a net moment to 14 of the 68 antiferromagnets. Its competing phases and elements may have used one too. Put on one zero, their energies agreed within 0.13 meV per atom in nine of ten, but about one magnetic run in fifty ended in another state."}, "notes": ["The moments are spins alone, and a site's is that within a sphere whose radius is about 0.4 of its atom's shortest bond.", "The gap in r²SCAN is typically 20 to 30% too narrow, by our tests."], "caution": "Some of these results are doubtful; see the notes after them.", "structure": {"cell": {"a": 9.307, "c": 7.253}, "sites": [["Gd", "3a", 0, 0, 0], ["Al", "9d", 0.556, 0, 0], ["B", "3b", 0, 0, 0.5], ["B", "9e", 0.4424, 0, 0.5], ["O", "9e", 0.5908, 0, 0.5], ["O", "9e", 0.8513, 0, 0.5], ["O", "18f", 0.0335, 0.2185, 0.1898]], "relaxed_in": "r²SCAN", "starting_structure": "a measured one from the Crystallography Open Database"}, "values": {"magnetic_order": "ferromagnetic", "kind_of_order_is_decided_in_this_method": false, "net_moment_μB_per_formula_unit": 7.0, "magnetisation_T": 0.45, "site_moments_μB": {"Gd": 6.88}, "list_of_orders": [{"order": "parallel spins", "energy_meV_per_magnetic_atom": 0}, {"order": "spins opposed in 1/3 of the Gd–Gd pairs at 5.89 Å", "energy_meV_per_magnetic_atom": 0.0}, {"order": "spins opposed in half of the Gd–Gd pairs at 5.89 Å", "energy_meV_per_magnetic_atom": 0.0}, {"order": "spins opposed in 2/3 of the Gd–Gd pairs at 5.89 Å", "energy_meV_per_magnetic_atom": 0.0}, {"order": "spins opposed in all of the Gd–Gd pairs at 5.89 Å", "energy_meV_per_magnetic_atom": 0.1}]}, "ground_state": {"method": "r²SCAN", "program": "dft", "energy_above_hull_meV_per_atom": 0}, "notes_on_the_results": {"notes": ["By their coarse meshes of k-points, the list's energies can be several meV off.", "The lowest orders that were compared lie within 1 meV per magnetic atom of each other, so in this method the crystal would order only below about 10 K, if at all, unless other pairs of spins couple more strongly.", "The magnetic order is undecided, since the lowest states are too close to rank with confidence. One of them has opposed spins and no net moment, and the values are for another. The pairs that O bridges at over 140° are Gd–O–Gd at 5.89 Å (148°).", "This is the lowest state found from five collinear starts. The list's distances and energies, per Gd, are from rougher runs with fewer k-points, on the structure relaxed from parallel spins. With the full k-points, and relaxed only where that promised a gain, the best other state lies within 0.1 meV per Gd of it."]}}